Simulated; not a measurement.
{"formula": "Ti6MnRu5", "space_group": "Immm", "property": "plasma frequency and Fermi velocity", "method": {"name": "r²SCAN", "program": "The DFT code and BoltzTraP2 26.3.1", "known_error": "In our tests on 28 metals, its plasma frequencies missed the measured ones by 13% in the median and were mostly too high, most of all in the magnets Fe and FeSn, at 1.7 and 2.6 times the measured."}, "notes": ["BoltzTraP2 interpolated the bands from 1331 irreducible k-points. The sums over the Fermi surface are at 300 K, without spin–orbit coupling. The plasma frequency is Drude's, unscreened. All electrons are taken to have one mean free path λ, which isn't calculated. Correlations that make electrons heavier are left out."], "structure": {"cell": {"a": 4.315, "b": 6.1, "c": 12.936}, "sites": [["Ti", "4g", 0, 0.2445, 0], ["Ti", "8l", 0, 0.253, 0.3359], ["Mn", "2b", 0, 0.5, 0.5], ["Ru", "2c", 0.5, 0.5, 0], ["Ru", "4i", 0, 0, 0.1665], ["Ru", "4j", 0.5, 0, 0.3332]], "relaxed_in": "r²SCAN", "starting_structure": "a calculated one from the Alexandria database"}, "values": {"plasma_frequency_eV": 4.27, "rms_fermi_velocity_1e5_m_per_s": 6.53, "resistivity_times_mean_free_path_1e-16_ohm_m2": 18.9, "lowest_plasma_frequency_eV": 4.18, "highest_plasma_frequency_eV": 4.35, "resistivity_times_mean_free_path_along_best_axis_1e-16_ohm_m2": 18.2, "resistivity_times_mean_free_path_along_worst_axis_1e-16_ohm_m2": 19.4}, "ground_state": {"method": "r²SCAN", "program": "dft", "energy_above_hull_meV_per_atom": 0, "magnetic_order": "none"}, "notes_on_the_results": {"notes": ["The plasma frequency is 4.35 eV along b, 4.27 along a and 4.18 along c, with a root mean square of 4.27. On their own k-mesh, these sums have 0.23 states per eV and atom at the Fermi level.", "The resistivity times λ is 18.2 × 10⁻¹⁶ Ω m² along b, 19.1 along a and 19.4 along c, with a harmonic mean of 18.9."]}, "run_times": {"this_property": ["r²SCAN single point with band energies, 8 runs (12 atoms, 243 k-points): from 9 s (bands at 93 k-points) to 28 s (bands at 320 k-points) on 16 vCPUs (AMD EPYC), summing to 2.7 min.", "BoltzTraP2, band interpolation and Boltzmann transport, 4 runs (12 atoms, 8 bands): from 5 s (93 irreducible k-points) to 11 s (1,331 irreducible k-points) on 4 vCPUs (AMD EPYC), summing to 31 s.", "Together these used 46 vCPU-minutes."]}}